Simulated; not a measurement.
{"formula": "Zn2MnTe3", "space_group": "P3m1", "property": "refractive index and optical absorption", "method": {"name": "r²SCAN+rVV10 by independent particles, moved to HSE06's gap, without excitons, local fields, phonons or spin–orbit coupling", "program": "dft", "known_error": "We have no test on magnets, and in our tests on 54 other crystals with direct gaps over 1.2 eV, it missed the refractive index measured below the gap by 3% on average."}, "notes": ["Spin–orbit coupling, which is left out, narrows the band gap by an estimated 0.13 eV, and may move the onsets by as much.", "The onsets share the error of HSE06's gap. In our tests on eight chalcogenides of divalent manganese, HSE06 missed the measured gap by 0.3 eV on average, and was about 1 eV too narrow in the one oxide.", "The remaining notes are on the crystal's structure and ground state.", "A non-collinear magnetic order, of which none was calculated, may be lower.", "Without a U, the gap in r²SCAN+rVV10 of a compound with moments on an open d shell can be several times too narrow.", "With spin–orbit coupling a gap in r²SCAN+rVV10 is usually too narrow, so it needn't be nearer the real one than the gap without.", "r²SCAN+rVV10 can choose the wrong magnetic order, or give one to a crystal that really has none."], "caution": "Some of these results are doubtful; see the notes after them.", "structure": {"cell": {"a": 4.329, "c": 10.726}, "sites": [["Zn", "1a", 0, 0, 0], ["Zn", "1b", "1/3", "2/3", 0.3252], ["Mn", "1c", "2/3", "1/3", 0.6604], ["Te", "1a", 0, 0, 0.7537], ["Te", "1b", "1/3", "2/3", 0.0796], ["Te", "1c", "2/3", "1/3", 0.407]], "relaxed_in": "r²SCAN+rVV10", "starting_structure": "a guess, made by putting other elements into another crystal's structure, and relaxing or resizing it with learned potentials"}, "values": {"refractive_index_at_long_wavelengths": 2.67, "electronic_permittivity": 7.14, "refractive_index_at_589_nm": 2.95, "refractive_index_at_589_nm_by_polarisation": {"across c": 2.96, "along c": 2.92}, "birefringence_at_long_wavelengths": 0.025, "birefringence_at_589_nm": 0.044, "abbe_number": null, "onset_of_direct_absorption_at_1_per_μm_eV": 2.48, "onset_above_band_gap_eV": 0.14, "onset_of_direct_absorption_at_10_per_μm_eV": 3.03, "direct_absorption_at_589_nm_per_μm": 0, "efficiency_of_an_ideal_solar_cell_0.5_μm_thick_by_direct_absorption_percent": 12.8}, "ground_state": {"method": "r²SCAN+rVV10", "program": "dft", "energy_above_hull_meV_per_atom": 18, "magnetic_order": "antiferromagnetic"}, "notes_on_the_results": {"notes": ["Every transition is moved up by 0.58 eV, which makes the least direct gap 2.34 eV, as in HSE06. That is also its band gap.", "The transition across r²SCAN+rVV10's least direct gap is allowed: its Kane energy 2|p|²/m is 2.04 eV, as a mean over polarisations (3.1 across c and 0.00 along c).", "Some polarisation reaches 1 per μm at 2.37 eV, and at 2.59 eV all of them do, a spread of 0.23 eV. By axis, it is first reached at 2.42 eV across c and 2.59 eV along c.", "Up to 9 eV, the mean ε₂, smoothed by 0.1 eV, has a peak of 11 at 5.5 eV.", "The mean index rises by 0.3143 from 656 to 486 nm, for an Abbe number of 6.2, which doesn't count, since the crystal absorbs at or near those wavelengths.", "Sunlight (AM1.5G) offers 8.3 mA/cm² above the band gap of 2.34 eV, of which a film 500 nm thick on a mirror, with no reflection at its front, absorbs 6.8. With only the radiative loss of a perfect absorber with that gap, a film's efficiency would be 12.8%.", "In a magnet one shift for all transitions is crude, and those within an ion's own shell, which colour many such crystals, are missing. Its magnetic order, with its orbitals, has less symmetry than the given structure, and so adds to any difference between polarisations. Domains, or warmth, would average that part out. If p, d or f levels of Te form a band edge, spin–orbit coupling mixes them, which can shrink the spread between polarisations.", "The order of its spins splits polarisations that the given structure makes alike, so the spread of the onsets is unsure, and the birefringence may owe something to that order.", "The remaining notes are on the crystal's structure and ground state.", "In its magnetic order, a distortion strains the crystal by up to 0.3%, which is averaged out in the structure that is given."]}, "run_times": {"this_property": ["HSE06 single point with band energies (12 atoms, 30 k-points, bands at 7 k-points, spin-polarised): 1.7 min on 16 vCPUs (AMD EPYC).", "r²SCAN+rVV10 single point with independent-particle optics (12 atoms, 120 k-points, 60-point k-mesh for the optics, 159 bands, k·p interpolation between the k-points, spin-polarised): 69 s on 16 vCPUs (AMD EPYC).", "r²SCAN+rVV10 single point with independent-particle optics (12 atoms, 120 k-points, 1 k-point for the optics, 33 empty bands, spin-polarised): 40 s on 16 vCPUs (AMD EPYC).", "Together these used 56 vCPU-minutes."]}}